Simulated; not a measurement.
{"formula": "CuMnIn4S8", "space_group": "R3m", "property": "magnetic moments under pressure", "method": {"name": "r²SCAN, from cells of slightly less and more volume with the shape and atoms relaxed, at 0 K", "program": "dft", "known_error": "In our tests of r²SCAN on three strongly magnetic metals, the net moment's fall with pressure was within 12% of the measured one in two of them, but three times too small in YFe₂, and in 29 crystals whose d ln m/d ln V was 1 or more, another meta-GGA found no magnetic order in half, and typically differed by a factor of two in the rest."}, "notes": ["The remaining notes are on the crystal's structure and ground state.", "Without a U, r²SCAN can turn an insulating sulfide or selenide with moments into a metal, as r²SCAN did GaV₄S₈ in our tests, though most such metals had no gap in HSE06 either.", "r²SCAN can give a metal moments that are too large, or that the real one lacks, and can choose the wrong order."], "caution": "The crystal's structure or ground state is in some doubt; see the notes after the results.", "structure": {"cell": {"a": 7.524, "c": 18.283}, "sites": [["Cu", "3a", 0, 0, 0], ["Mn", "3a", 0, 0, 0.371], ["In", "3a", 0, 0, 0.755], ["In", "9b", 0.1599, 0.8401, 0.2124], ["S", "3a", 0, 0, 0.1291], ["S", "3a", 0, 0, 0.619], ["S", "9b", 0.1511, 0.8489, 0.4597], ["S", "9b", 0.1724, 0.8276, 0.9636]], "relaxed_in": "r²SCAN", "starting_structure": "a calculated one from the Alexandria database"}, "values": {"log_moment_slope_with_log_volume": 0.53, "hydrostatic_bulk_modulus_GPa": 76.0}, "ground_state": {"method": "r²SCAN", "program": "dft", "energy_above_hull_meV_per_atom": 24, "magnetic_order": "ferromagnetic"}, "notes_on_the_results": {"notes": ["With 2% less and more volume (steps of 0.02 in ln V), and the shape and atoms relaxed, in the same magnetic order, the pressure changes by +1.59 and −1.45 GPa, which is a bulk modulus of 76.0 GPa. Each 1% of volume changes a by 0.32% and c by 0.36%.", "The integral of the spin density's size, which is 0.35 μB per atom, changes by −1.07% when squeezed and by +1.07% when stretched, so d ln m/d ln V is 0.53. The net moment doesn't change.", "The remaining notes are on the crystal's structure and ground state.", "The Mn ions lie on a symmetry axis and, by a rough count from the net moment, may have their d level partly filled. Uniform strains that split it led to no clearly lower state, but no run started from a Jahn–Teller distortion that alternates from ion to ion. So r²SCAN could have missed a gap that needs such a distortion, or an order of the orbitals or charges.", "The ground state's Fermi level lies about 0.2 eV below a gap of about 0.4 eV, with 1 hole between them for every 14 atoms."]}, "run_times": {"this_property": ["r²SCAN relaxation in a fixed cell, 5 runs (14 atoms, 7×7×7 k-mesh, spin-polarised): from 28 s (1 step) to 51 s (5 steps) on 16 vCPUs (AMD EPYC), summing to 3.0 min."]}}